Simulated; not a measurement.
{"formula": "Cr2Se3S", "space_group": "P3m1", "property": "band gap and magnetic moments under pressure", "method": {"name": "r²SCAN+rVV10, from cells of slightly less and more volume with the shape and atoms relaxed, at 0 K", "program": "dft", "known_error": "In our tests of r²SCAN on nine mostly stiff crystals without moments, the gap's dE/d ln V was on average 1.0 eV from the measured one and its dE/dP 7 meV per GPa, though a soft crystal's error per GPa can be many times that, and those tests say nothing of a magnet's slopes."}, "notes": ["Its molecules, chains or layers are only weakly bound to one another, so the modulus, and any slope per GPa, is rough.", "The remaining notes are on the crystal's structure and ground state.", "r²SCAN+rVV10 can choose the wrong magnetic order, or give one to a crystal that really has none."], "caution": "Some of these results are doubtful; see the notes after them.", "structure": {"cell": {"a": 3.259, "c": 12.705}, "sites": [["Cr", "1a", 0, 0, 0], ["Cr", "1a", 0, 0, 0.4841], ["Se", "1b", "1/3", "2/3", 0.1244], ["Se", "1b", "1/3", "2/3", 0.8756], ["Se", "1c", "2/3", "1/3", 0.6109], ["S", "1c", "2/3", "1/3", 0.3748]], "relaxed_in": "r²SCAN+rVV10", "starting_structure": "a calculated one from the Open Quantum Materials Database"}, "values": {"gap_slope_with_pressure_meV_per_GPa": 10.0, "gap_slope_with_log_volume_eV": -0.3, "least_direct_gap_slope_with_log_volume_eV": -0.64, "log_moment_slope_with_log_volume": 0.61, "hydrostatic_bulk_modulus_GPa": 30.2}, "ground_state": {"method": "r²SCAN+rVV10", "program": "dft", "energy_above_hull_meV_per_atom": 182, "band_gap_eV": 0.27, "magnetic_order": "antiferromagnetic"}, "notes_on_the_results": {"notes": ["With 1% less and more volume (steps of 0.01 in ln V), and the shape and atoms relaxed, in the same magnetic order, the pressure changes by +0.32 and −0.29 GPa, which is a bulk modulus of 30.2 GPa. Each 1% of volume changes a by 0.12% and c by 0.77%.", "The r²SCAN+rVV10 gap changes by +1 meV when squeezed and by −5 meV when stretched, so dE/d ln V is −0.30 eV and dE/dP is 10.0 meV per GPa. The two sides differ, so that slope is rough.", "The least direct gap changes by +6 meV when squeezed and by −6 meV when stretched, so its dE/d ln V is −0.64 eV and its dE/dP is 21.4 meV per GPa.", "The integral of the spin density's size, which is 0.89 μB per atom, changes by −0.63% when squeezed and by +0.60% when stretched, so d ln m/d ln V is 0.61.", "A slope of under 1 eV in the volume is within the method's error, so even its sign is unsure.", "The remaining notes are on the crystal's structure and ground state.", "A non-collinear magnetic order, of which none was calculated, is likely to be lower.", "In its magnetic order, a distortion strains the crystal by up to 0.8% and shifts atoms by up to 0.02 Å, which is averaged out in the structure that is given.", "Calculated moments can open a gap as narrow as this crystal's in one that is really a metal, as r²SCAN's do in TaSe₂, though a real gap may also be wider."]}, "run_times": {"this_property": ["r²SCAN+rVV10 relaxation in a fixed cell, 7 runs (24 atoms, 80 k-points, spin-polarised): from 43 s (1 step) to 1.9 min (4 steps) on 16 vCPUs, summing to 8.5 min.", "r²SCAN+rVV10 single point with band energies, 3 runs (24 atoms, 80 k-points, spin-polarised): from 1.8 min (bands at 91 k-points) to 2.3 min (bands at 112 k-points) on 16 vCPUs (AMD EPYC), summing to 6.2 min.", "Together these used 3.9 vCPU-hours."]}}